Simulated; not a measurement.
{"material": "CoAl(110) on Ta₂C(01−11) (anti-CdI₂ structure)", "family": "metal films on conducting carbides and nitrides", "design": {"metal": "CoAl(110)", "substrate": "Ta2C(01-11)"}, "interface": "CoAl(110) on Ta₂C(01−11) (anti-CdI₂ structure)", "metal_structure": "caesium chloride", "model": "A clean film on a clean face, at 0 K. It is strained to a common cell with at least six of its atoms to a layer, and never to a smaller one or a multiple of that, even where the two lattices match, so it usually meets the face at many different sites. The work of adhesion is the work to part them, or twice the metal's surface energy if that is less. The contact angle follows from it by the Young–Dupré equation.", "method": "r²SCAN+rVV10 with PAW at 450 eV, in the DFT code. The learned potential PET-MAD searched for the face's reconstruction and the film's placing, and DFT relaxed the lowest that it found, with the ceramic's lower half held and the film's outer layers rigid. There is no dipole correction. Each material's crystal and surface energy, and an insulator's band edges, were calculated once beforehand, and aren't among this design's timed runs.", "check_against_measurements": {"summary": "The work of adhesion was compared with published wetting, mostly read at second hand (Samsonov 1980, Xiao 1996, Nicholas 1998, Frage 2002, and others). Nearly all is of liquid drops, whose works were divided by 0.78, the median ratio of the liquids' measured tensions to the calculated surface energies. Only six pairs on these crystals were scored, too few for a verdict. Changes between Ag, Cu, Co and Ni on TiN were 0.89 J/m² off, against 1.68 for predicting none. The one change of substrate was 2.7 J/m² off, against a single doubtful angle for Co on ZrN, so the least change is supported only for a change of metal. On TiN and TiC, Ag, Cu, Co and Sn came out 0.5 to 1.2 J/m² too high. Pairs that reacted in the laboratory or were disputed were left out, though some are allowed here, such as Co on TiC. The angle was not scored, and the height is unchecked. Those six are all on the rock salt structure. Two that were found later, Cu on Mo₂C and Ag on Ti₂SnC, were missed by 0.1 and 0.2 J/m². The second was calculated to wet fully, so its value is just twice silver's surface energy. The other structures are unchecked, as are films of Sb, Bi and compounds.", "properties": {"work of adhesion": {"bar": "missed, with an error in a change of 1.30 J/m² where at most 0.45 was allowed, on 4 independent changes where 8 were needed", "least_change_taken_as_resolved": "1.5 J/m²"}}}, "warnings": ["The film is perfectly ordered, and none of its elements is let gather at a face. Its contact angle is only formal."], "work_of_adhesion_J_per_m2": 3.57, "work_to_part_J_per_m2": 3.57, "work_to_part_before_sides_relax_J_per_m2": 4.56, "work_to_part_by_PET_MAD_J_per_m2": 3.19, "given_back_as_sides_relax_J_per_m2": {"film": 0.85, "ceramic": 0.14}, "contact_angle_degrees": 70, "metal_surface_energy_J_per_m2": 2.67, "ceramic_surface_energy_mean_of_both_faces_J_per_m2": 3.0, "first_layer_above_highest_ceramic_atom_angstrom": 2.18, "first_layer_to_nearest_ceramic_atom": {"Al–Ta": {"least_angstrom": 2.56, "mean_angstrom": 2.69, "film_atoms": 8, "film_atoms_near_the_least": 8, "near_means_within_angstrom": 0.35}, "Al–C": {"least_angstrom": 2.71, "mean_angstrom": 2.97, "film_atoms": 8, "film_atoms_near_the_least": 4, "near_means_within_angstrom": 0.35}, "Co–Ta": {"least_angstrom": 2.48, "mean_angstrom": 2.72, "film_atoms": 8, "film_atoms_near_the_least": 7, "near_means_within_angstrom": 0.35}, "Co–C": {"least_angstrom": 2.01, "mean_angstrom": 2.92, "film_atoms": 8, "film_atoms_near_the_least": 3, "near_means_within_angstrom": 0.35}}, "in_the_top_angstrom_of_a_cell_of_the_bare_face": "1 C and 2 Ta", "area_angstrom2": 87.1, "film_principal_strains": [-0.0033, -0.0267], "angle_as_laid_between_film_shortest_in_plane_bond_and_face_shortest_repeat_degrees": 35.9, "k_mesh": [3, 3, 1], "crystals": ["Ta₂C is indexed in P-3m1, with a = 3.103 Å, c = 4.933 Å, as DFT relaxed it. It started from the Crystallography Open Database's entry 8101059, which PET-MAD relaxed first.", "CoAl is indexed in Pm-3m, with a = 2.818 Å, as DFT relaxed it. It started from the Materials Project's entry mp-284, which PET-MAD relaxed first."], "structure_relaxed_by_PET_MAD": {"cell_angstrom": [[-7.757, 5.617, 0.0], [-7.757, -5.617, 0.0], [0.0, 0.0, 26.647]], "elements": ["Ta", "Ta", "Ta", "Ta", "Ta", "C", "C", "C", "C", "C", "Ta", "Ta", "Ta", "Ta", "Ta", "Ta", "Ta", "Ta", "Ta", "Ta", "C", "C", "C", "C", "C", "Ta", "Ta", "Ta", "Ta", "Ta", "Ta", "Ta", "Ta", "Ta", "Ta", "C", "C", "C", "C", "C", "Ta", "Ta", "Ta", "Ta", "Ta", "Ta", "Ta", "Ta", "Ta", "Ta", "C", "C", "C", "C", "C", "Ta", "Ta", "Ta", "Ta", "Ta", "Al", "Al", "Al", "Al", "Al", "Al", "Al", "Al", "Co", "Co", "Co", "Co", "Co", "Co", "Co", "Co", "Al", "Al", "Al", "Al", "Al", "Al", "Al", "Al", "Co", "Co", "Co", "Co", "Co", "Co", "Co", "Co", "Al", "Al", "Al", "Al", "Al", "Al", "Al", "Al", "Co", "Co", "Co", "Co", "Co", "Co", "Co", "Co", "Al", "Al", "Al", "Al", "Al", "Al", "Al", "Al", "Co", "Co", "Co", "Co", "Co", "Co", "Co", "Co"], "positions_angstrom": [[-10.86, 1.054, 5.564], [-7.757, 1.054, 5.564], [-4.654, 1.054, 5.564], [-1.551, 1.054, 5.564], [-13.962, 1.054, 5.564], [-4.654, -3.072, 5.5], [-9.308, 2.546, 5.5], [-6.205, 2.546, 5.5], [-10.86, -3.072, 5.5], [-7.757, -3.072, 5.5], [-3.103, -1.592, 5.847], [-7.757, 4.025, 5.847], [-12.411, -1.592, 5.847], [-9.308, -1.592, 5.847], [-6.206, -1.592, 5.847], [-4.654, -3.292, 7.819], [-9.309, 2.325, 7.819], [-6.206, 2.325, 7.819], [-10.86, -3.292, 7.819], [-7.757, -3.292, 7.819], [-3.103, -1.761, 7.987], [-7.757, 3.856, 7.987], [-12.411, -1.761, 7.987], [-9.308, -1.761, 7.987], [-6.206, -1.761, 7.987], [-4.654, -0.232, 8.174], [-1.551, -0.232, 8.174], [-13.963, -0.232, 8.174], [-10.86, -0.232, 8.174], [-7.757, -0.232, 8.174], [-3.104, -2.003, 10.195], [-7.764, 3.627, 10.166], [-12.409, -1.986, 10.193], [-9.313, -1.988, 10.192], [-6.199, -1.993, 10.166], [-4.644, -0.471, 10.416], [-1.563, -0.469, 10.412], [-13.973, -0.462, 10.364], [-10.859, -0.47, 10.391], [-7.747, -0.462, 10.362], [-12.411, 1.047, 10.507], [-9.31, 1.046, 10.505], [-6.191, 1.05, 10.505], [-3.106, 1.06, 10.537], [-7.773, -4.568, 10.506], [-4.636, -0.654, 12.614], [-1.58, -0.653, 12.603], [-14.007, -0.636, 12.542], [-10.857, -0.629, 12.647], [-7.713, -0.638, 12.533], [-12.435, 0.859, 12.717], [-9.28, 0.86, 12.72], [-6.189, 0.878, 12.761], [-3.106, 0.897, 12.749], [-7.778, -4.743, 12.775], [-10.856, 2.292, 12.885], [-7.728, 2.346, 12.741], [-4.652, 2.398, 12.864], [-9.314, -3.22, 12.858], [-6.234, -3.278, 12.748], [-12.775, 5.002, 15.29], [-16.648, -0.617, 15.277], [-16.664, 2.222, 15.382], [-12.75, 2.211, 15.166], [-8.922, 2.207, 15.172], [-20.519, 2.221, 15.389], [-12.742, -0.604, 15.033], [-16.688, 5.015, 15.039], [-14.729, 3.618, 14.914], [-10.835, 3.681, 15.01], [-18.594, 0.803, 14.763], [-14.802, 0.826, 14.854], [-10.836, 0.808, 15.232], [-14.61, 6.439, 14.816], [-14.698, -2.007, 14.919], [-18.593, 3.568, 15.044], [-14.738, 5.027, 17.082], [-10.834, 5.035, 17.129], [-18.592, 2.204, 17.154], [-14.697, 2.214, 17.107], [-10.837, 2.239, 17.145], [-6.976, 2.212, 17.108], [-14.692, -0.592, 17.083], [-10.837, -0.619, 17.134], [-12.782, 3.614, 17.18], [-8.889, 3.614, 17.177], [-16.64, 0.794, 17.207], [-12.774, 0.802, 17.142], [-8.901, 0.801, 17.147], [-12.788, 6.411, 17.213], [-12.778, -1.976, 17.193], [-16.651, 3.643, 17.191], [-12.775, 5.022, 19.154], [-16.653, -0.595, 19.154], [-16.653, 2.213, 19.154], [-12.775, 2.213, 19.154], [-8.896, 2.213, 19.154], [-20.532, 2.213, 19.154], [-12.775, -0.595, 19.154], [-16.653, 5.022, 19.154], [-14.714, 3.618, 19.154], [-10.836, 3.618, 19.154], [-18.593, 0.809, 19.154], [-14.714, 0.809, 19.154], [-10.836, 0.809, 19.154], [-14.714, 6.426, 19.154], [-14.714, -2.0, 19.154], [-18.593, 3.618, 19.154], [-14.714, 5.022, 21.147], [-10.836, 5.022, 21.147], [-18.593, 2.213, 21.147], [-14.714, 2.213, 21.147], [-10.836, 2.213, 21.147], [-6.957, 2.213, 21.147], [-14.714, -0.595, 21.147], [-10.836, -0.595, 21.147], [-12.775, 3.618, 21.147], [-8.896, 3.618, 21.147], [-16.653, 0.809, 21.147], [-12.775, 0.809, 21.147], [-8.896, 0.809, 21.147], [-12.775, 6.426, 21.147], [-12.775, -2.0, 21.147], [-16.653, 3.618, 21.147]]}, "structure_relaxed_by_DFT": {"cell_angstrom": [[-7.757, 5.617, 0.0], [-7.757, -5.617, 0.0], [0.0, 0.0, 26.647]], "elements": ["Ta", "Ta", "Ta", "Ta", "Ta", "C", "C", "C", "C", "C", "Ta", "Ta", "Ta", "Ta", "Ta", "Ta", "Ta", "Ta", "Ta", "Ta", "C", "C", "C", "C", "C", "Ta", "Ta", "Ta", "Ta", "Ta", "Ta", "Ta", "Ta", "Ta", "Ta", "C", "C", "C", "C", "C", "Ta", "Ta", "Ta", "Ta", "Ta", "Ta", "Ta", "Ta", "Ta", "Ta", "C", "C", "C", "C", "C", "Ta", "Ta", "Ta", "Ta", "Ta", "Al", "Al", "Al", "Al", "Al", "Al", "Al", "Al", "Co", "Co", "Co", "Co", "Co", "Co", "Co", "Co", "Al", "Al", "Al", "Al", "Al", "Al", "Al", "Al", "Co", "Co", "Co", "Co", "Co", "Co", "Co", "Co", "Al", "Al", "Al", "Al", "Al", "Al", "Al", "Al", "Co", "Co", "Co", "Co", "Co", "Co", "Co", "Co", "Al", "Al", "Al", "Al", "Al", "Al", "Al", "Al", "Co", "Co", "Co", "Co", "Co", "Co", "Co", "Co"], "positions_angstrom": [[-10.86, 1.054, 5.564], [-7.757, 1.054, 5.564], [-4.654, 1.054, 5.564], [-1.551, 1.054, 5.564], [-13.962, 1.054, 5.564], [-4.654, -3.072, 5.5], [-9.308, 2.546, 5.5], [-6.205, 2.546, 5.5], [-10.86, -3.072, 5.5], [-7.757, -3.072, 5.5], [-3.103, -1.592, 5.847], [-7.757, 4.025, 5.847], [-12.411, -1.592, 5.847], [-9.308, -1.592, 5.847], [-6.206, -1.592, 5.847], [-4.654, -3.292, 7.819], [-9.309, 2.325, 7.819], [-6.206, 2.325, 7.819], [-10.86, -3.292, 7.819], [-7.757, -3.292, 7.819], [-3.103, -1.761, 7.987], [-7.757, 3.856, 7.987], [-12.411, -1.761, 7.987], [-9.308, -1.761, 7.987], [-6.206, -1.761, 7.987], [-4.654, -0.232, 8.174], [-1.551, -0.232, 8.174], [-13.963, -0.232, 8.174], [-10.86, -0.232, 8.174], [-7.757, -0.232, 8.174], [-3.102, -1.991, 10.189], [-7.763, 3.638, 10.145], [-12.404, -1.977, 10.168], [-9.314, -1.978, 10.168], [-6.196, -1.98, 10.145], [-4.644, -0.449, 10.384], [-1.559, -0.448, 10.382], [-13.97, -0.447, 10.334], [-10.858, -0.462, 10.374], [-7.747, -0.447, 10.332], [-12.401, 1.058, 10.489], [-9.315, 1.058, 10.488], [-6.197, 1.075, 10.488], [-3.101, 1.08, 10.53], [-7.762, -4.543, 10.488], [-4.639, -0.61, 12.576], [-1.565, -0.611, 12.569], [-13.997, -0.627, 12.481], [-10.855, -0.625, 12.611], [-7.716, -0.628, 12.476], [-12.432, 0.855, 12.722], [-9.279, 0.855, 12.727], [-6.209, 0.904, 12.729], [-3.1, 0.935, 12.743], [-7.748, -4.718, 12.737], [-10.856, 2.31, 12.869], [-7.754, 2.386, 12.728], [-4.662, 2.429, 12.85], [-9.293, -3.188, 12.849], [-6.204, -3.236, 12.73], [-12.773, 4.937, 15.27], [-16.658, -0.676, 15.263], [-16.677, 2.198, 15.374], [-12.761, 2.155, 15.137], [-8.917, 2.149, 15.144], [-20.516, 2.198, 15.378], [-12.747, -0.636, 14.967], [-16.694, 4.981, 14.972], [-14.737, 3.588, 14.901], [-10.835, 3.661, 14.947], [-18.599, 0.756, 14.744], [-14.867, 0.786, 14.781], [-10.842, 0.774, 15.194], [-14.552, 6.398, 14.75], [-14.702, -2.034, 14.904], [-18.598, 3.546, 15.004], [-14.738, 4.996, 17.061], [-10.838, 4.989, 17.115], [-18.596, 2.183, 17.144], [-14.708, 2.175, 17.089], [-10.84, 2.191, 17.118], [-6.972, 2.173, 17.09], [-14.698, -0.622, 17.061], [-10.841, -0.642, 17.102], [-12.792, 3.571, 17.142], [-8.887, 3.571, 17.141], [-16.656, 0.755, 17.171], [-12.789, 0.766, 17.103], [-8.894, 0.765, 17.107], [-12.781, 6.372, 17.172], [-12.784, -1.999, 17.16], [-16.654, 3.618, 17.159], [-12.779, 4.989, 19.132], [-16.658, -0.628, 19.132], [-16.658, 2.18, 19.132], [-12.779, 2.18, 19.132], [-8.901, 2.18, 19.132], [-20.536, 2.18, 19.132], [-12.779, -0.628, 19.132], [-16.658, 4.989, 19.132], [-14.718, 3.585, 19.132], [-10.84, 3.585, 19.132], [-18.597, 0.776, 19.132], [-14.718, 0.776, 19.132], [-10.84, 0.776, 19.132], [-14.718, 6.393, 19.132], [-14.718, -2.032, 19.132], [-18.597, 3.585, 19.132], [-14.718, 4.989, 21.125], [-10.84, 4.989, 21.125], [-18.597, 2.18, 21.125], [-14.718, 2.18, 21.125], [-10.84, 2.18, 21.125], [-6.962, 2.18, 21.125], [-14.718, -0.628, 21.125], [-10.84, -0.628, 21.125], [-12.779, 3.585, 21.125], [-8.901, 3.585, 21.125], [-16.658, 0.776, 21.125], [-12.779, 0.776, 21.125], [-8.901, 0.776, 21.125], [-12.779, 6.393, 21.125], [-12.779, -2.032, 21.125], [-16.658, 3.585, 21.125]]}, "run_times": ["search of a film's placings with PET-MAD (124 atoms): 90 s on 16 vCPUs (AMD EPYC).", "r²SCAN+rVV10 relaxation of a slab, 5 runs (60 to 124 atoms): 42 to 467 s each on 16 vCPUs (AMD EPYC, Intel Xeon)."]}